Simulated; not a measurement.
{"formula": "BaCdGaF7", "space_group": "C2/c", "property": "effective masses", "method": {"name": "r²SCAN without spin–orbit coupling or phonons, as the bare bands' conductivity masses, averaged over each edge's carriers at 300 K", "program": "The DFT code and BoltzTraP2 26.3.1", "known_error": "We have no test on bands as narrow as its holes', whose masses depend strongly on the functional, and whose real carriers often hop as small polarons, while in our tests the electrons' masses of 12 semiconductors were 8% off HSE06's."}, "notes": ["A carrier's mass is the harmonic mean over directions.", "The distance to the next band is the least at one k-point, among the states within 0.1 eV of the edge.", "A density-of-states mass gives the effective density of states at 300 K, and can lie under the conductivity mass where a band isn't parabolic.", "Values are capped at 50 mₑ. A heavier mass is only rough, and the interpolation's noise can make it far too light.", "The remaining notes are on the crystal's structure and ground state.", "The gap of a halide in r²SCAN is typically 25 to 35% too narrow, by our tests."], "structure": {"cell": {"a": 13.893, "b": 5.349, "c": 14.967, "beta": 91.69}, "sites": [["Ba", "8f", 0.1915, 0.464, 0.1241], ["Cd", "4a", 0, 0, 0], ["Cd", "4e", 0, 0.955, 0.25], ["Ga", "8f", 0.1224, 0.4879, 0.875], ["F", "8f", 0.0043, 0.3845, 0.6526], ["F", "8f", 0.0611, 0.1058, 0.1287], ["F", "8f", 0.089, 0.342, 0.4802], ["F", "8f", 0.1223, 0.2332, 0.2995], ["F", "8f", 0.1364, 0.196, 0.9507], ["F", "8f", 0.1607, 0.2785, 0.7777], ["F", "8f", 0.248, 0.0503, 0.595]], "relaxed_in": "r²SCAN", "starting_structure": "a measured one from the Crystallography Open Database"}, "values": {"electron_mass_mₑ": 0.57, "electron_masses_by_direction_mₑ": {"normal to the ab plane": 0.52, "along b": 0.56, "along a": 0.64}, "electron_density_of_states_mass_mₑ": 0.56, "effective_density_of_conduction_states_at_300_K_per_cm3": 1.1e+19, "conduction_bottom_at": "Γ", "distance_to_the_next_conduction_band_eV": 0.58, "hole_mass_mₑ": 37, "hole_masses_by_direction_mₑ": {"at 3° from the normal to the bc plane": 21, "along b": 43, "at 3° from c": "over 50"}, "hole_density_of_states_mass_mₑ": 15, "effective_density_of_valence_states_at_300_K_per_cm3": 1.4e+21, "valence_top_at": "Γ", "distance_to_the_next_valence_band_eV": 0.0}, "ground_state": {"method": "r²SCAN", "program": "dft", "energy_above_hull_meV_per_atom": 1, "magnetic_order": "none"}, "notes_on_the_results": {"notes": ["Holes, whose edge lies at Γ: 20.9 mₑ at 3° from the normal to the bc plane, 43.0 along b and 93 at 3° from c, with a harmonic mean of 36.7. Their density-of-states mass, with all bands and valleys, is 14.5 mₑ. At the edge's own wavevector, the next band lies 0.03 eV lower. Among the states within 0.1 eV of the edge, that vertical distance falls to zero."]}, "run_times": {"this_property": ["r²SCAN single point with band energies, 6 runs (40 atoms, 24 k-points): from 28 s (bands at 34 k-points) to 2.1 min (bands at 320 k-points) on 16 vCPUs (AMD EPYC), summing to 6.9 min.", "BoltzTraP2, band interpolation and Boltzmann transport (40 atoms, 10 bands, 383 irreducible k-points): 15 s on 4 vCPUs (AMD EPYC).", "Together these used 1.9 vCPU-hours."]}}